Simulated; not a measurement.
{"formula": "Rh2Zn5", "space_group": "Pbam", "property": "relaxed structure and formation energy", "method": {"name": "r²SCAN", "program": "dft", "known_error": "On alloys and other crystals with few anions or none in our tests, it missed measured formation enthalpies by 0.05 eV per atom and volumes by 1.5% on average. Its competing phases and elements may have used any of our builds. Put on one zero, their energies agreed within 0.13 meV per atom in nine of ten, but about one magnetic run in fifty ended in another state."}, "notes": ["A learned potential took the relaxation's first steps, and DFT finished it. No distortion of lower symmetry was looked for, except any that an order of spins or orbitals brings, so the crystal may be unstable against one.", "The hull is built from a list of measured and predicted phases of these elements, in the same method. Most of those were relaxed by a learned potential and then loosely by DFT, which in a few left the potential's cell as it was.", "In our tests the cohesive energies of 22 transition metals missed by 0.4 eV per atom on average, and a compound carries its elements' errors in proportion.", "The states at the Fermi level are averaged over about 0.1 eV.", "A label such as Zn1 counts that element's sites, in the structure's order.", "The formation energy is relative to fcc Rh and hcp Zn."], "values": {"formation_energy_eV_per_atom": -0.411, "energy_above_hull_meV_per_atom": 0, "cohesive_energy_eV_per_atom": 3.02, "band_gap_eV": 0.0, "states_at_fermi_level_per_eV_per_atom": 0.33, "unenhanced_sommerfeld_coefficient_mJ_per_K2_per_mol_of_atoms": 0.77, "density_g_per_cm3": 8.71, "volume_Å3_per_atom": 14.51, "magnetic_order": "none", "dimensions_of_bonding": 3, "is_polar": false, "nearest_neighbours_Å": {"Zn–Zn": 2.45, "Rh–Zn": 2.54}, "neighbours": {"Rh": "10 Zn at 2.54 to 2.67 Å", "Zn1": "4 Rh at 2.57 Å and 8 Zn (2 at 2.69, 4 at 2.85 and 2 at 3.05 Å)", "Zn2": "7 Zn at 2.45 to 2.92 Å and 4 Rh (2 at 2.54, 1 at 2.59 and 1 at 2.67 Å)", "Zn3": "4 Rh (2 at 2.56 and 2 at 2.67 Å) and 8 Zn at 2.59 to 3.05 Å"}, "shortest_distances_of_other_pairs_Å": {"Rh–Rh": 3.19}, "lowest_mixture_of_other_formulas": [{"formula": "RhZn3", "space_group": "I4/mmm", "share_of_atoms": 0.571, "formation_energy_eV_per_atom": -0.386, "structure_is_from": "Alexandria"}, {"formula": "RhZn2", "space_group": "Cmcm", "share_of_atoms": 0.429, "formation_energy_eV_per_atom": -0.428, "structure_is_from": "Alexandria"}], "energy_above_that_mixture_meV_per_atom": -7}, "structure": {"cell": {"a": 5.126, "b": 9.805, "c": 4.043}, "sites": [["Rh", "4g", 0.1398, 0.1451, 0], ["Zn", "2b", 0, 0, 0.5], ["Zn", "4g", 0.1529, 0.4037, 0], ["Zn", "4h", 0.1028, 0.731, 0.5]], "relaxed_in": "r²SCAN", "before_relaxation": {"source": "a guess, made by putting other elements into another crystal's structure, and relaxing or resizing it with learned potentials", "space_group": "Pbam", "cell": {"a": 5.125, "b": 9.795, "c": 4.023}, "sites": [["Rh", "4g", 0.1371, 0.147, 0], ["Zn", "2b", 0, 0, 0.5], ["Zn", "4g", 0.1524, 0.4054, 0], ["Zn", "4h", 0.1021, 0.7302, 0.5]]}}, "notes_on_the_results": {"notes": ["Learned potentials relaxed some other structures of this formula and put them higher, and DFT didn't calculate them. The nearest are in space groups C2/m and P6_3/mmc, and are estimated to lie about 60 and 120 meV per atom higher.", "The relaxed crystal is itself among the listed phases, one built by analogy with a form of Rh₂Cd₅.", "No lower state came from starting with parallel spins."]}, "run_times": {"relaxation_and_ground_state": ["The learned potential PET-MAD, first guess at the structure, which DFT may not use (14 atoms): 9 s on 4 vCPUs (AMD EPYC).", "r²SCAN single point, 4 runs (14 atoms): from 12 s (168 k-points, light settings) to 25 s (168 k-points, spin-polarised, light settings) on 4 vCPUs (AMD EPYC), summing to 77 s.", "r²SCAN single point (14 atoms, 448 k-points): 13 s on 16 vCPUs (AMD EPYC).", "r²SCAN relaxation, 2 runs (14 atoms): 12 s (210 k-points, 5 steps) and 18 s (448 k-points, 4 steps) on 16 vCPUs (AMD EPYC).", "r²SCAN single point with band energies (14 atoms, 210 k-points, bands at 210 k-points): 16 s on 16 vCPUs (AMD EPYC).", "Together these used 21 vCPU-minutes."]}}